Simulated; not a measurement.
{"formula": "Sr2Ir2In", "space_group": "Immm", "property": "plasma frequency and Fermi velocity", "method": {"name": "r²SCAN", "program": "The DFT code and BoltzTraP2 26.3.1", "known_error": "In our tests on 28 metals, its plasma frequencies missed the measured ones by 13% in the median and were mostly too high, most of all in the magnets Fe and FeSn, at 1.7 and 2.6 times the measured."}, "notes": ["BoltzTraP2 interpolated the bands from 298 irreducible k-points. The sums over the Fermi surface are at 300 K, without spin–orbit coupling. The plasma frequency is Drude's, unscreened. All electrons are taken to have one mean free path λ, which isn't calculated. Correlations that make electrons heavier are left out."], "caution": "The crystal's structure or ground state is in some doubt; see the notes after the results.", "values": {"plasma_frequency_eV": 3.58, "rms_fermi_velocity_1e5_m_per_s": 5.83, "resistivity_times_mean_free_path_1e-16_ohm_m2": 24.0, "lowest_plasma_frequency_eV": 2.4, "highest_plasma_frequency_eV": 4.08, "resistivity_times_mean_free_path_along_best_axis_1e-16_ohm_m2": 19.2, "resistivity_times_mean_free_path_along_worst_axis_1e-16_ohm_m2": 40.5}, "structure": {"cell": {"a": 4.363, "b": 5.924, "c": 9.476}, "sites": [["Sr", "4i", 0, 0, 0.2968], ["Ir", "4g", 0, 0.2876, 0], ["In", "2b", 0, 0.5, 0.5]], "relaxed_in": "r²SCAN", "starting_structure": "a calculated one from the Alexandria database"}, "ground_state": {"method": "r²SCAN", "program": "dft", "energy_above_hull_meV_per_atom": 20, "magnetic_order": "none"}, "notes_on_the_results": {"notes": ["The plasma frequency is 4.08 eV along b, 4.01 along a and 2.40 along c, with a root mean square of 3.58. On their own k-mesh, these sums have 0.35 states per eV and atom at the Fermi level.", "The resistivity times λ is 19.2 × 10⁻¹⁶ Ω m² along b, 20.7 along a and 40.5 along c, with a harmonic mean of 24.0.", "The remaining notes are on the crystal's structure and ground state.", "Another structure of this formula, one from OQMD in space group C2/c, lies 10 meV per atom below the crystal.", "Spin–orbit coupling takes the ground state's density of states at the Fermi level from 0.37 to 0.49 per eV per atom."]}, "run_times": {"this_property": ["r²SCAN single point with band energies, 2 runs (5 atoms, 432 k-points): 10 s (bands at 112 k-points) and 30 s (bands at 298 k-points) on 4 vCPUs.", "r²SCAN single point with band energies (5 atoms, 432 k-points, bands at 320 k-points): 9 s on 16 vCPUs (Intel Xeon).", "BoltzTraP2, band interpolation and Boltzmann transport, 2 runs (5 atoms, 5 bands): 5 s (298 irreducible k-points) and 8 s (112 irreducible k-points) on 4 vCPUs (AMD EPYC).", "Together these used 5.9 vCPU-minutes."]}}